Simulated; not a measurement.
{"formula": "MoCoNi2", "space_group": "I-4m2", "property": "magnetic moments under pressure", "method": {"name": "r²SCAN, from cells of slightly less and more volume with the shape and atoms relaxed, at 0 K", "program": "dft", "known_error": "In our tests of r²SCAN on three strongly magnetic metals, the net moment's fall with pressure was within 12% of the measured one in two of them, but three times too small in YFe₂, and in 29 crystals whose d ln m/d ln V was 1 or more, another meta-GGA found no magnetic order in half, and typically differed by a factor of two in the rest."}, "notes": ["The remaining notes are on the crystal's structure and ground state.", "r²SCAN puts the magnetic metals Cr, Fe and Co too low in energy beside many of their compounds, so one that has been made can seem unstable, most of all where that element is among its competing phases.", "r²SCAN can give a metal moments that are too large, or that the real one lacks, and can choose the wrong order."], "structure": {"cell": {"a": 3.605, "c": 7.152}, "sites": [["Mo", "2a", 0, 0, 0], ["Co", "2c", 0, 0.5, 0.25], ["Ni", "2b", 0, 0, 0.5], ["Ni", "2d", 0, 0.5, 0.75]], "relaxed_in": "r²SCAN", "starting_structure": "a calculated one from the Alexandria database"}, "values": {"log_moment_slope_with_log_volume": 3.11, "hydrostatic_bulk_modulus_GPa": 232}, "ground_state": {"method": "r²SCAN", "program": "dft", "energy_above_hull_meV_per_atom": 71, "magnetic_order": "antiferromagnetic"}, "notes_on_the_results": {"notes": ["With 2% less and more volume (steps of 0.02 in ln V), and the shape and atoms relaxed, in the same magnetic order, the pressure changes by +4.84 and −4.44 GPa, which is a bulk modulus of 232 GPa. Each 1% of volume changes a by 0.36% and c by 0.27%.", "The integral of the spin density's size, which is 0.47 μB per atom, changes by −6.55% when squeezed and by +5.87% when stretched, so d ln m/d ln V is 3.11."]}, "run_times": {"this_property": ["r²SCAN relaxation in a fixed cell, 7 runs (8 atoms, 968 k-points, spin-polarised, 1 step): 17 to 33 s each on 16 vCPUs (Intel Xeon), summing to 2.9 min."]}}